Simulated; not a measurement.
{"formula": "Rb4CeTb3S8", "space_group": "R-3m", "property": "refractive index and optical absorption", "method": {"name": "r²SCAN+rVV10 by independent particles, moved to HSE06's gap, without excitons, local fields, phonons or spin–orbit coupling", "program": "our DFT code", "known_error": "We have no test on magnets or with 4f electrons held in the core, and in our tests on 54 other crystals with direct gaps over 1.2 eV, it missed the refractive index measured below the gap by 3% on average."}, "notes": ["Spin–orbit coupling, which is left out, splits a partly filled f shell, and may change the gap and this spectrum markedly.", "The onsets share the error of HSE06's gap. We have no test on such magnets, and in our tests on 44 magnetic insulators of 3d metals HSE06 missed the measured gap by 0.7 eV on average.", "The remaining notes are on the crystal's structure and ground state.", "Tb is calculated as trivalent, with its 4f electrons held in the core, so their moment and levels are left out. Its PAW file is pslibrary's, regenerated with an added f projector that was set by agreement with VASP.", "r²SCAN leaves the 4f electron of trivalent Ce at the Fermi level, which can make an insulator a metal. A partly filled 4f shell has several states in r²SCAN, and a calculation can end in one that is up to 0.1 eV per atom above the lowest.", "Beside the open 4f shell of trivalent Ce, Eu or Yb, the gap in r²SCAN+rVV10 usually opens at the 4f levels, and was 4 to 8 times too narrow in our tests on five oxides.", "r²SCAN+rVV10 can choose the wrong magnetic order, or give one to a crystal that really has none."], "caution": "Some of these results are doubtful; see the notes after them.", "values": {"refractive_index_at_long_wavelengths": 2.0, "electronic_permittivity": 4.01, "refractive_index_at_589_nm": 2.05, "refractive_index_at_589_nm_by_polarisation": {"across c": 2.08, "along c": 1.99}, "birefringence_at_long_wavelengths": 0.076, "birefringence_at_589_nm": 0.088, "abbe_number": 26, "onset_of_direct_absorption_at_1_per_μm_eV": 5.22, "onset_above_band_gap_eV": 2.4, "onset_of_direct_absorption_at_10_per_μm_eV": 5.41, "direct_absorption_at_589_nm_per_μm": 0, "efficiency_of_an_ideal_solar_cell_0.5_μm_thick_by_direct_absorption_percent": 2.7}, "structure": {"cell": {"a": 8.208, "c": 22.829}, "sites": [["Rb", "3a", 0, 0, 0], ["Rb", "9e", 0.5, 0, 0], ["Ce", "3b", 0, 0, 0.5], ["Tb", "9d", 0.5, 0, 0.5], ["S", "6c", 0, 0, 0.2313], ["S", "18h", 0.1626, 0.8374, 0.1013]], "relaxed_in": "r²SCAN+rVV10", "starting_structure": "a calculated one from the Alexandria database"}, "ground_state": {"method": "r²SCAN+rVV10", "program": "our DFT code", "energy_above_hull_meV_per_atom": 4, "magnetic_order_without_the_4f_moments_of_Tb": "ferromagnetic", "kind_of_order_is_decided_in_this_method": false}, "notes_on_the_results": {"notes": ["Every transition is moved up by 2.17 eV, which makes the least direct gap 2.82 eV, as in HSE06. That is also its band gap. The calculated cell is nearly 4 copies of a smaller one, whose bands it folds together, so the least direct gap here may be an indirect gap of that smaller cell.", "The transition across r²SCAN+rVV10's least direct gap, at Γ in this cell's folded zone, is weak: its Kane energy 2|p|²/m is 0.03 eV, as a mean over polarisations (0.04 across c and 0.01 along c). That is summed over the 3 transitions within about 0.03 eV of the lowest. The first transition at that point whose mean Kane energy is 1 eV or more lies 2.41 eV higher.", "Direct absorption that is under 1 per μm, but can still matter in a thick piece, begins at the least direct gap of 2.82 eV.", "Some polarisation reaches 1 per μm at 3.15 eV, but from 3.22 to 5.20 eV none does, and only at 5.22 eV do they all. By axis, it is first reached at 3.15 eV across c and 5.21 eV along c. In between, the strongest absorption falls back to 0.21 per μm, at 4.84 eV.", "Up to 10 eV, the mean ε₂, smoothed by 0.1 eV, has peaks of 5.7 at 6.2 eV and 7.2 at 8.7 eV.", "Sunlight (AM1.5G) offers 2.9 mA/cm² above the band gap of 2.82 eV, of which a film 500 nm thick on a mirror, with no reflection at its front, absorbs 1.2. With only the radiative loss of a perfect absorber with that gap, a film's efficiency would be 2.7%. That is as uncertain as the absorption near the edge.", "The shift exceeds the gap that it corrects, so the strength of the absorption near the edge is uncertain. Where that absorption is strong, the index is uncertain too, even at long wavelengths. In a magnet one shift for all transitions is crude, and those within an ion's own shell, which colour many such crystals, are missing. The 4f electrons of Tb are held in the core, so every transition from or to them is missing, and the real crystal can absorb light below these onsets. r²SCAN+rVV10 misplaces the f levels of Ce, so the transitions from or to them are unreliable.", "A weaker band lies below the main absorption, and the onset at 1 per μm may be either's.", "The remaining notes are on the crystal's structure and ground state.", "The magnetic order is undecided, since the lowest states are too close to rank with confidence. The spins lie 8.2 Å or more apart and hardly couple, so they would be paramagnetic at all but the lowest temperatures."]}, "run_times": {"this_property": ["Our DFT code, HSE06 single point with band energies (16 atoms, 16 k-points, bands at 3 k-points, spin-polarised): 3.5 min on 16 vCPUs (Intel Xeon).", "Our DFT code, r²SCAN+rVV10 single point with independent-particle optics, 2 runs (16 atoms, 128 k-points, spin-polarised): 68 s (1 k-point for the optics, 52 empty bands) and 3.0 min (106 empty bands, k·p interpolation between the k-points) on 16 vCPUs.", "Together these used 2.0 vCPU-hours."]}}